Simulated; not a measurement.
{"formula": "La5Pt6", "space_group": "Cmmm", "property": "orbital make-up of the electronic states", "method": {"name": "r²SCAN, with Löwdin's projections of the states", "program": "our DFT code", "known_error": "In our tests on 61 crystals, our DFT code and VASP agreed within 0.05 eV on a centre and 1 point on a share nine times in ten, but another choice of orbitals often changes a share by 10 to 60% of itself, and typically moves a centre by 0.1 eV, or by 0.3 for an early metal's d and 0.7 for a metal's p."}, "notes": ["Our DFT code projects the states on free atoms' orbitals, made orthogonal by Löwdin's method, and our own script averages over energy, so counts and shares are approximate.", "A shell's centre is the mean energy of the middle 80% of its filled states, over all its element's atoms, and its marks are the means around their 10% and 90% points. Its count includes its share of the bonds, so a formally empty shell has one too.", "Energies are from the Fermi level, and states are counted down to −12 eV, or −17 for La 5d. A shell may have gaps between its marks, so its centre is a mean and needn't be a level. Weight in a distant band can pull a mark far out, and the centre too.", "Densities of states are of both spins, and are converged to about 5%, except beside narrow peaks and in dips. Those at the Fermi level are averaged over about 0.1 eV, so beside a steep edge they take in its tail.", "The rest of the states lies in shells that aren't named, such as most elements' outer s, or in no orbital, as between the atoms. Most metals' empty p shells aren't projected on, so their neighbours' counts and shares take in part of that weight.", "The d shell of La is wide enough to take in part of the neighbours' states, so its weight in the filled states and at the Fermi level can be too high.", "The f shell of La is empty in the free atom, so its count is mixed in from other states, and its weight in the filled states and at the Fermi level depends much on the projection.", "These states are calculated without spin–orbit coupling, which would split Pt 5d."], "values": {"filled_shells": {"La 5d": {"electrons_per_atom": 2.0, "centre_eV": -2.83, "lower_mark_eV": -4.8, "upper_mark_eV": -0.3}, "La 4f": {"electrons_per_atom": 0.2, "centre_eV": -2.45, "lower_mark_eV": -4.2, "upper_mark_eV": -0.3}, "Pt 5d": {"electrons_per_atom": 9.0, "centre_eV": -3.27, "lower_mark_eV": -4.4, "upper_mark_eV": -2.0}}, "states_at_the_fermi_level_per_eV_per_atom": 0.66, "mean_states_per_eV_per_atom_in_ranges_from_the_fermi_level": {"−1.5 to 0 eV": 0.4, "−0.3 to 0 eV": 0.61, "0 to 0.3 eV": 0.69, "0 to 1.5 eV": 0.78}, "shares_at_the_fermi_level_percent": {"La 5d": 55, "Pt 5d": 15, "La 4f": 5, "the rest": 25}, "states_at_the_fermi_level_per_eV_per_atom_of_its_element": {"La 5d": 0.79, "La 4f": 0.077, "Pt 5d": 0.18}}, "structure": {"cell": {"a": 4.3, "b": 31.41, "c": 4.034}, "sites": [["La", "2a", 0, 0, 0], ["La", "4i", 0, 0.3847, 0], ["La", "4j", 0, 0.199, 0.5], ["Pt", "4i", 0, 0.2833, 0], ["Pt", "4j", 0, 0.1012, 0.5], ["Pt", "4j", 0, 0.4579, 0.5]], "relaxed_in": "r²SCAN", "starting_structure": "a calculated one from the Alexandria database"}, "ground_state": {"method": "r²SCAN", "program": "our DFT code", "energy_above_hull_meV_per_atom": 14, "magnetic_order": "none"}, "notes_on_the_results": {"notes": ["Within 1.5 eV of the Fermi level the density of states, per eV and atom and averaged over about 0.1 eV, is highest (1.39) at the upper end of that range. Within 1.5 eV of the Fermi level it is lowest (0.23) at −1.05 eV."]}, "run_times": {"this_property": ["Our DFT code, r²SCAN single point with density of states (11 atoms, 576 k-points, 16×16×16 k-mesh for the density of states): 95 s on 16 vCPUs (AMD EPYC)."]}}